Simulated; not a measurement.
{"formula": "Zr2V4Zn3C3", "space_group": "C2/c", "property": "orbital make-up of the electronic states", "method": {"name": "r²SCAN, with Löwdin's projections of the states", "program": "our DFT code", "known_error": "In our tests on 61 crystals, our DFT code and VASP agreed within 0.05 eV on a centre and 1 point on a share nine times in ten, but another choice of orbitals often changes a share by 10 to 60% of itself, and typically moves a centre by 0.1 eV, or by 0.3 for an early metal's d and 0.7 for a metal's p."}, "notes": ["Our DFT code projects the states on free atoms' orbitals, made orthogonal by Löwdin's method, and our own script averages over energy, so counts and shares are approximate.", "A shell's centre is the mean energy of the middle 80% of its filled states, over all its element's atoms, and its marks are the means around their 10% and 90% points. Its count includes its share of the bonds, so a formally empty shell has one too.", "In our tests against measurement (in arXiv:1505.05245 and arXiv:2007.11150), r²SCAN put the d states of Zn and Cd 1.6 to 3.2 eV too high.", "Energies are from the Fermi level, and states are counted down to −17 eV. A shell may have gaps between its marks, so its centre is a mean and needn't be a level. Weight in a distant band can pull a mark far out, and the centre too.", "Densities of states are of both spins, and are converged to about 5%, except beside narrow peaks and in dips. Those at the Fermi level are averaged over about 0.1 eV, so beside a steep edge they take in its tail.", "The rest of the states lies in shells that aren't named, such as most elements' outer s, or in no orbital, as between the atoms. Most metals' empty p shells aren't projected on, so their neighbours' counts and shares take in part of that weight."], "caution": "The crystal's structure or ground state is in some doubt; see the notes after the results.", "structure": {"cell": {"a": 9.068, "b": 5.227, "c": 13.434, "beta": 103.17}, "sites": [["Zr", "8f", 0.0413, 0.0801, 0.8859], ["V", "8f", 0.1093, 0.4065, 0.0766], ["V", "8f", 0.229, 0.4215, 0.4234], ["Zn", "4e", 0, 0.4282, 0.25], ["Zn", "8f", 0.2452, 0.1602, 0.2519], ["C", "4c", 0.25, 0.25, 0], ["C", "8f", 0.086, 0.2583, 0.4999]], "relaxed_in": "r²SCAN", "starting_structure": "a calculated one from the Open Quantum Materials Database"}, "values": {"filled_shells": {"Zr 4d": {"electrons_per_atom": 3.1, "centre_eV": -2.55, "lower_mark_eV": null, "upper_mark_eV": -0.4}, "V 3d": {"electrons_per_atom": 3.9, "centre_eV": -2.34, "lower_mark_eV": -6.1, "upper_mark_eV": -0.4}, "Zn 3d": {"electrons_per_atom": 9.9, "centre_eV": -7.13, "lower_mark_eV": -7.6, "upper_mark_eV": -6.7}, "C 2p": {"electrons_per_atom": 3.3, "centre_eV": -4.11, "lower_mark_eV": -5.5, "upper_mark_eV": -2.8}}, "states_at_the_fermi_level_per_eV_per_atom": 0.45, "mean_states_per_eV_per_atom_in_ranges_from_the_fermi_level": {"−1.5 to 0 eV": 0.65, "−0.3 to 0 eV": 0.55, "0 to 0.3 eV": 0.47, "0 to 1.5 eV": 0.59}, "shares_at_the_fermi_level_percent": {"V 3d": 64, "Zr 4d": 21, "C 2p": 3, "Zn 3d": 1, "the rest": 10}, "states_at_the_fermi_level_per_eV_per_atom_of_its_element": {"Zr 4d": 0.57, "V 3d": 0.86, "Zn 3d": 0.015, "C 2p": 0.06}}, "ground_state": {"method": "r²SCAN", "program": "our DFT code", "energy_above_hull_meV_per_atom": 0, "magnetic_order": "ferromagnetic", "kind_of_order_is_decided_in_this_method": false}, "notes_on_the_results": {"notes": ["Part of Zr 4d lies far down, among the s bands, which pull its lower mark down to −7.4 eV, so that isn't given as a value.", "Within 1.5 eV of the Fermi level the density of states, per eV and atom and averaged over about 0.1 eV, is highest (0.90) at the lower end of that range. Within 1.5 eV of the Fermi level it is lowest (0.45) at the Fermi level.", "The remaining notes are on the crystal's structure and ground state.", "The magnetic order is undecided, since a rougher run with opposed spins, which are slight within the atomic spheres, ended near or below parallel spins and wasn't followed up. DFT often gives a metal weak moments that the real one lacks, so this one's may not be real."]}, "run_times": {"this_property": ["Our DFT code, r²SCAN single point with density of states (24 atoms, 8×8×8 k-mesh, 15×15×15 k-mesh for the density of states, spin-polarised): 19 min on 16 vCPUs (Intel Xeon)."]}}